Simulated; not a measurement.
{"formula": "Li3PaS4", "space_group": "P2/c", "property": "relaxed structure and formation energy", "method": {"name": "r²SCAN", "program": "dft", "known_error": "On compounds of Pa to Cm in our tests, with or without rVV10, it missed over 50 measured formation enthalpies by 0.07 to 0.08 eV per atom and 147 volumes by 2.2% on average. Its competing phases and elements may have used any of our builds. Put on one zero, their energies agreed within 0.13 meV per atom in nine of ten, but about one magnetic run in fifty ended in another state."}, "notes": ["A learned potential took the relaxation's first steps, and DFT finished it. No distortion of lower symmetry was looked for, except any that an order of spins or orbitals brings, so the crystal may be unstable against one.", "The values with spin–orbit coupling rest on a further run, with no atom moved. All the others leave it out. With Pa to Cm we haven't tested the coupling's effect on the formation energy against measurement, and it can differ much between functionals and between programs.", "The hull is built from a list of measured and predicted phases of these elements, in the same method. Most of those were relaxed by a learned potential and then loosely by DFT, which in a few left the potential's cell as it was.", "In our tests the cohesive energies of Th to Cm missed by up to 1 eV per atom.", "A label such as Li1 counts that element's sites, in the structure's order.", "The formation energy is relative to bcc Li, tetragonal Pa and orthorhombic S₈.", "Our list of phases has no other structure of this formula, so none was compared.", "Few compounds of Pa have been made, so a missing competing phase is likelier than usual.", "Protactinium has no stable isotope, so this crystal is radioactive.", "The gap in r²SCAN is typically 20 to 30% too narrow, by our tests.", "With spin–orbit coupling a gap in r²SCAN is usually too narrow, so it needn't be nearer the real one than the gap without."], "structure": {"cell": {"a": 6.499, "b": 7.621, "c": 6.678, "beta": 110.1}, "sites": [["Li", "2e", 0, 0.0993, 0.25], ["Li", "2e", 0, 0.645, 0.25], ["Li", "2f", 0.5, 0.8833, 0.25], ["Pa", "2f", 0.5, 0.3531, 0.25], ["S", "4g", 0.2465, 0.1246, 0.0083], ["S", "4g", 0.2599, 0.387, 0.5002]], "relaxed_in": "r²SCAN", "before_relaxation": {"source": "a calculated one from the Alexandria database", "space_group": "P2/c", "cell": {"a": 6.511, "b": 7.628, "c": 6.695, "beta": 110.23}, "sites": [["Li", "2e", 0, 0.1004, 0.25], ["Li", "2e", 0, 0.6435, 0.25], ["Li", "2f", 0.5, 0.8826, 0.25], ["Pa", "2f", 0.5, 0.3532, 0.25], ["S", "4g", 0.2462, 0.1242, 0.0081], ["S", "4g", 0.26, 0.3872, 0.4999]]}}, "values": {"formation_energy_eV_per_atom": -1.694, "energy_above_hull_meV_per_atom": 0, "cohesive_energy_eV_per_atom": 4.56, "band_gap_eV": 2.0, "gap_is_direct": false, "least_direct_gap_eV": 2.04, "density_g_per_cm3": 4.06, "volume_Å3_per_atom": 19.41, "magnetic_order": "none", "formation_energy_with_spin_orbit_eV_per_atom": -1.703, "band_gap_with_spin_orbit_eV": 1.84, "least_direct_gap_with_spin_orbit_eV": 1.87, "dimensions_of_bonding": 3, "is_polar": false, "nearest_neighbours_Å": {"Pa–S": 2.55, "Li–S": 2.56}, "neighbours": {"Li1": "6 S (2 at 2.56, 2 at 2.64 and 2 at 2.92 Å) [LiS₆ octahedron, uneven bonds, angles 83 to 96°]", "Li2": "6 S (2 at 2.59, 2 at 2.75 and 2 at 2.76 Å) [LiS₆ octahedron, angles 86 to 95°]", "Li3": "6 S (2 at 2.62, 2 at 2.76 and 2 at 2.77 Å) [LiS₆ octahedron, angles 84 to 93°]", "Pa": "6 S (2 at 2.55, 2 at 2.66 and 2 at 2.71 Å) [PaS₆ octahedron, angles 83 to 94°]", "S1": "1 Pa at 2.55 Å and 5 Li at 2.56 to 2.76 Å", "S2": "2 Pa at 2.66 and 2.71 Å and 4 Li at 2.75 to 2.92 Å"}, "shortest_distances_of_other_pairs_Å": {"Li–Li": 3.46, "Li–Pa": 3.58}, "lowest_mixture_of_other_formulas": [{"formula": "LiPaS3", "space_group": "C2/m", "share_of_atoms": 0.625, "formation_energy_eV_per_atom": -1.712, "structure_is_from": "Alexandria"}, {"formula": "Li2S", "space_group": "Fm-3m", "share_of_atoms": 0.375, "formation_energy_eV_per_atom": -1.511, "structure_is_from": "the Materials Project"}], "energy_above_that_mixture_meV_per_atom": -57}, "notes_on_the_results": {"notes": ["Through its 6 S, Li1 shares edges with 10 Li and 2 Pa, and corners with 2 Li (Li–S–Li 175°) and 4 Pa. Through its 6 S, Li2 shares edges with 8 Li and 4 Pa, and corners with 4 Li (Li–S–Li 177°) and 2 Pa. Through its 6 S, Li3 shares edges with 8 Li and 4 Pa, and corners with 6 Li (Li–S–Li 175 to 177°). Through its 6 S, Pa shares edges with 10 Li and 2 Pa, and corners with 6 Li.", "The relaxed crystal is itself among the listed phases, one from Alexandria.", "No moments survive from a start with parallel spins.", "The band gap is indirect, from a point near k = (0.44, 0, −0.53) to the zone-boundary point k = (0.5, 0.5, 0). The least direct gap lies at a point near k = (0.01, 0.11, −0.02). Here k is in the reciprocal axes of the conventional cell."]}, "run_times": {"relaxation_and_ground_state": ["The learned potential PET-MAD, first guess at the structure, which DFT may not use (16 atoms): 14 s on 4 vCPUs (AMD EPYC).", "r²SCAN single point, 2 runs (16 atoms): 8 s (3×3×3 k-mesh) and 20 s (36 k-points, spin-polarised) on 4 vCPUs (AMD EPYC).", "r²SCAN single point (16 atoms, 120 k-points): 7 s on 16 vCPUs (AMD EPYC).", "r²SCAN relaxation (16 atoms, 36 k-points, 8 steps): 11 s on 16 vCPUs (AMD EPYC).", "r²SCAN single point with band energies, 3 runs (16 atoms, 36 k-points): from 7 s (bands at 41 k-points) to 9 s (bands at 100 k-points) on 16 vCPUs (AMD EPYC), summing to 24 s.", "r²SCAN+SOC single point with band energies, 2 runs (16 atoms, 3×3×3 k-mesh): 12 s (with a search for the band edges over many further k-points) and 14 s (bands at 15 k-points) on 16 vCPUs (AMD EPYC).", "Together these used 21 vCPU-minutes."]}}